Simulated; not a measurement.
{"formula": "FeAmTeO6", "space_group": "P-31c", "property": "effective masses", "method": {"name": "r²SCAN+U without spin–orbit coupling or phonons, as the bare bands' conductivity masses, averaged over each edge's carriers at 300 K", "program": "The DFT code and BoltzTraP2 26.3.1"}, "notes": ["A carrier's mass is the harmonic mean over directions.", "The distance to the next band is the least at one k-point, among the states within 0.1 eV of the edge.", "The masses are averaged over magnetic domains.", "A density-of-states mass is that of one band with both spins which would hold as many carriers.", "The moments are held in their order, which a real crystal may have lost at 300 K. Another order, even of nearly the same energy, can halve or double a heavy mass.", "These masses can depend strongly on the U, and with the same U two codes differed by a quarter in one of our tests. Real carriers in such a crystal may hop as small polarons, which are left out.", "In reality an actinide's 5f bands are much changed by spin–orbit coupling and by correlation, which are left out, so the figures for any edge that is made of them are only a rough guide.", "Coordinates of k are in the reciprocal axes of the conventional cell.", "The remaining notes are on the crystal's structure and ground state.", "Nearly all the compounds of Am from which the hull is built are copies of like elements' compounds, so a missing competing phase is likelier than usual.", "A partly filled 5f shell has several states in r²SCAN, and a calculation can end in one that is up to 0.1 eV per atom above the lowest, with another gap and another ranking of the magnetic orders. In our tests against measurement, r²SCAN bound trivalent americium too weakly, by about 0.8 eV for each Am atom, and tetravalent by 0.4. So it can make americium divalent where it really isn't.", "The ground state's moments on americium are the spins alone, without the orbital moments that spin–orbit coupling brings. In trivalent americium, the usual kind, the orbital moment cancels the spin, so americium may really have no moment.", "r²SCAN puts the filled 5f levels of americium too high and the empty ones too low, so the real gap may be much wider than r²SCAN's, as it was by 1.5 to 2 eV in our tests of three dioxides.", "The ground state's two gaps alone don't show whether spin–orbit coupling has inverted the bands.", "With spin–orbit coupling a gap in r²SCAN+U is usually too narrow, unless the bands are inverted, so it needn't be nearer the real one than the gap without.", "r²SCAN+U can choose the wrong magnetic order, or give one to a crystal that really has none."], "caution": "Some of these results are doubtful; see the notes after them.", "values": {"electron_mass_mₑ": 12, "electron_masses_by_direction_mₑ": {"in the ab plane": 13, "along c": 11}, "electron_density_of_states_mass_mₑ": 8.0, "effective_density_of_conduction_states_at_300_K_per_cm3": 5.7e+20, "conduction_bottom_at": "near k = (0.34, −0.17, 0.36)", "distance_to_the_next_conduction_band_of_its_spin_eV": 0.0, "distance_to_the_conduction_bottom_of_the_other_spin_eV": 1.6, "hole_mass_mₑ": 14, "hole_masses_by_direction_mₑ": {"in the ab plane": 16, "along c": 11}, "hole_density_of_states_mass_mₑ": 9.1, "effective_density_of_valence_states_at_300_K_per_cm3": 6.9e+20, "valence_top_at": "near k = (0.34, −0.17, 0.36)", "distance_to_the_next_valence_band_of_its_spin_eV": 0.0, "distance_to_the_valence_top_of_the_other_spin_eV": 1.37}, "structure": {"cell": {"a": 5.2, "c": 10.088}, "sites": [["Fe", "2c", "1/3", "2/3", 0.25], ["Am", "2b", 0, 0, 0], ["Te", "2d", "2/3", "1/3", 0.25], ["O", "12i", 0.0142, 0.3739, 0.6426]], "relaxed_in": "r²SCAN+U (U = 2.5 eV on Fe)", "starting_structure": "a guess, made by putting other elements into another crystal's structure, with its cell estimated from like compounds, by learned potentials and a fit to DFT's volumes"}, "ground_state": {"method": "r²SCAN+U", "program": "dft", "energy_above_hull_meV_per_atom": 0, "magnetic_order": "ferrimagnetic"}, "notes_on_the_results": {"notes": ["HSE06 puts the conduction bottom at Γ, so the electrons' masses may differ from these.", "HSE06 puts the valence top at M, so the holes' masses may differ from these.", "The gap of these bands, 0.56 eV, is well under HSE06's, 2.73, so their edges may be other states than the real ones, or have other shapes.", "The real crystal may be a metal, without these band edges.", "The remaining notes are on the crystal's structure and ground state.", "A distortion to a lower symmetry strains the crystal by up to 0.6% and shifts atoms by up to 0.04 Å, which is averaged out in the structure that is given."], "on_the_method": {"known_error": "We have no test on magnets or on bands as narrow as its electrons' and holes', whose masses depend strongly on the functional and the U, and whose real carriers often hop as small polarons."}}, "run_times": {"this_property": ["r²SCAN+U single point with band energies, 6 runs (18 atoms, 180 k-points, spin-polarised): from 45 s (bands at 1 k-point) to 94 s (bands at 320 k-points) on 16 vCPUs (AMD EPYC), summing to 7.6 min.", "BoltzTraP2, band interpolation and Boltzmann transport (18 atoms, 8 bands, 360 irreducible k-points): 6 s on 4 vCPUs (Intel Xeon).", "Together these used 2.0 vCPU-hours."]}}